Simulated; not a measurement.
{"material": "Pbcn W₂C(010) on P6₃/mmc Nb₂GaC(0001)", "family": "joints between two conductors", "design": {"substrate": "Nb2GaC", "film": "W2C", "fit": 1}, "method": "One abrupt interface between two stoichiometric slabs in vacuum, at 0 K, with the film strained to the substrate. Indices are on the axes of each space group's standard setting. Each crystal was relaxed beforehand in r²SCAN+rVV10 in VASP. The learned potential PET-MAD ranked its faces and endings, and with D3 chose the arrangement, and but for magnetic metals and some other magnets set the film's thinning and inner displacements and each slab's far face, which DFT holds as they are. r²SCAN+rVV10 in our DFT code (PAW, 480 eV, dipole correction) relaxed up to 6 Å on each side of the interface, and the same atoms of each slab alone, for up to three pairs of endings. The values are those of the pair with the highest work of separation less the cost of its two cuts, which is the potential's less what the bare slabs gain in DFT.", "check_against_measurements": {"summary": "The works were compared with published values for 30 pairs. The 6 pairs of solid elements, whose values rest on estimated surface energies, were 0.27 J/m² off (root mean square), but the 24 of a metal on a carbide, nitride or boride, mostly measured as liquid drops and then raised by 28% (the median by which the solid metals' calculated surface energies exceed their liquids' measured surface tensions), were 1.3 J/m² too high on average, and their differences hardly beat predicting none (1.15 against 1.26 J/m²). The work functions of 41 faces, nearly all of elements, were 0.31 eV off, and 0.11 eV too low on average. Works between other compounds, and the distance, are unchecked. About a fifth of the library was added after this comparison: most of its magnets, ordered alloys and semimetals, every crystal of over 24 atoms, and those with Pr, Nd or a noble gas.", "properties": {"work of separation": {"bar": "missed, with an error in a change of 1.18 J/m², against a bar of 0.45 and 1.44 for predicting no change", "least_change_taken_as_resolved": "1.45 J/m²"}, "contact potential": {"bar": "missed, with an error in a change of 0.41 eV, against a bar of 0.30 and 0.82 for predicting no change", "least_change_taken_as_resolved": "0.45 eV"}}}, "warnings": ["Nothing tests how far the two crystals would react in time, or whether this interface could be grown. Other faces, endings or oxygen contents can give very different values."], "substrate": {"formula": "Nb2GaC", "space_group": "P6_3/mmc", "lattice_lengths_A": [3.126, 3.126, 13.54], "face": "(0001)", "cells_in_the_ending": 1, "outer_planes_before_relaxing": "Nb, C at 1.2 Å, Nb at 2.5 Å", "on_the_relaxed_bare_face": "each element's outermost atom lies at a depth of 0.0 Å for Nb, 1.1 Å for C and 4.6 Å for Ga", "bare_work_function_eV": 4.76}, "film": {"formula": "W2C", "space_group": "Pbcn", "lattice_lengths_A": [4.705, 6.063, 5.194], "face": "(010)", "cells_in_the_ending": 1, "outer_planes_before_relaxing": "W₂C, W₂C at 1.6 Å", "on_the_relaxed_bare_face": "each element's outermost atom lies at a depth of 0.0 Å for C and 0.2 Å for W", "note": "The lattice lengths are the unstrained crystal's, and the bare levels the strained film's.", "bare_work_function_eV": 4.72}, "fit": "2 cells of W₂C(010) on 6 of Nb₂GaC(0001), with [001] along [1-100], in 50.8 Å² and 96 atoms; the film is strained by +4.2% and −0.3% in the plane and −1.7% along its normal", "values": {"work_of_separation_J_per_m2": 5.31, "shortest_distance_across_A": 2.17, "contact_potential_eV": -0.04}, "standard_errors": {"work_of_separation_J_per_m2": 0.07, "contact_potential_eV": 0.16, "shortest_distance_across_A": 0.01}, "definitions": {"work_of_separation_J_per_m2": "The energy to part the interface into two relaxed slabs, with the film still strained.", "shortest_distance_across_A": "The shortest distance between an atom of the substrate and one of the film.", "contact_potential_eV": "The film's work function less the substrate's, on the bare faces that join.", "standard_errors": "Rough allowances for tied endings, a field in a slab, charge in r²SCAN's bands or a semimetal's gap on the k-mesh. They aren't statistical, and leave out the method's own error."}, "search": ["the learned potential PET-MAD, with D3's dispersion, relaxed 32 placings of 4 pairs of endings, and has a work of separation of 5.72 J/m² for this one", "Nb₂GaC ends, before relaxing and in one cell of its face, in Nb, C at 1.2 Å, Nb at 2.5 Å", "W₂C ends, before relaxing and in one cell of its face, in W₂C, W₂C at 1.6 Å"], "other_endings": ["in the same DFT with W₂C ending in W₂C, W₂C at 1.5 Å, which ranks 0.06 J/m² behind: contact potential −0.36 eV and work of separation 5.18 J/m², with a bare work function of 4.40 eV for W₂C and C–Nb nearest across (its joined cell's furthest atom, of C, moved 0.31 Å)", "another pair of endings ties with the first, in this ranking or in the potential's alone, so its values could have come first"], "bonding": "shortest distance across 2.17 Å (C–Nb, the film's atom first); contacts within 1.17 times their covalent radii and 0.7 Å of both atoms' shortest: C–Nb 5.9 per nm² at 2.17–2.54 Å, W–Nb 11.8 per nm² at 2.61–3.01 Å", "structure": {"cell_A": [[0.0, 5.415, 0.0], [-9.378, 0.0, 0.0], [0.0, 0.0, 38.4]], "symbols": "Ga Nb C Nb Ga Nb C Nb Ga Nb C Nb Ga Nb C Nb Ga Nb C Nb Ga Nb C Nb Ga Nb C Nb Ga Nb C Nb Ga Nb C Nb Ga Nb C Nb Ga Nb C Nb Ga Nb C Nb C W W W W C C W W W W C C W W W W C C W W W W C C W W W W C C W W W W C C W W W W C C W W W W C", "substrate_atoms": 48, "positions_from_the_learned_potential_A": [[-6.25, 1.8, 7.19], [-4.69, 0.9, 9.29], [-6.26, 5.41, 10.51], [-6.25, 1.8, 11.74], [-4.69, 0.9, 13.9], [-6.28, 1.8, 16.07], [-6.27, 5.4, 17.28], [-4.65, 0.83, 18.42], [-7.81, 4.51, 7.19], [-6.25, 3.61, 9.29], [-7.82, 2.71, 10.51], [-7.82, 4.51, 11.74], [-6.25, 3.61, 13.9], [-7.83, 4.52, 16.1], [-7.83, 2.77, 17.36], [-6.23, 3.58, 18.55], [-3.12, 1.8, 7.19], [-1.57, 0.9, 9.29], [-3.13, 5.41, 10.51], [-3.13, 1.8, 11.74], [-1.56, 0.9, 13.9], [-3.12, 1.81, 16.04], [-3.11, 5.35, 17.21], [-1.58, 0.93, 18.39], [-4.69, 4.51, 7.19], [-3.13, 3.61, 9.29], [-4.69, 2.71, 10.51], [-4.69, 4.51, 11.74], [-3.13, 3.61, 13.9], [-4.7, 4.48, 16.05], [-4.69, 2.67, 17.26], [-3.1, 3.58, 18.56], [-9.38, 1.8, 7.19], [-7.82, 0.9, 9.29], [-0.0, 5.41, 10.51], [-0.0, 1.8, 11.74], [-7.82, 0.9, 13.9], [-9.36, 1.85, 16.1], [-0.0, 5.41, 17.31], [-7.86, 0.95, 18.52], [-1.56, 4.51, 7.19], [-0.0, 3.61, 9.29], [-1.57, 2.71, 10.51], [-1.57, 4.51, 11.74], [-0.0, 3.61, 13.9], [-1.53, 4.5, 16.05], [-1.55, 2.76, 17.3], [-0.06, 3.66, 18.73], [-6.16, 0.68, 31.21], [-5.21, 4.34, 30.94], [-7.11, 2.42, 30.94], [-4.98, 1.61, 29.63], [-7.34, 5.15, 29.63], [-3.82, 3.38, 29.65], [-3.82, 0.68, 28.13], [-7.3, 2.47, 28.14], [-5.02, 4.31, 28.14], [-7.36, 5.17, 26.63], [-4.95, 1.61, 26.63], [-6.16, 3.39, 26.62], [-6.15, 0.68, 25.18], [-4.95, 4.31, 25.14], [-7.36, 2.46, 25.15], [-4.99, 1.6, 23.69], [-7.31, 5.16, 23.7], [-3.78, 3.38, 23.64], [-3.8, 0.69, 22.14], [-7.35, 2.47, 22.23], [-4.98, 4.33, 22.22], [-7.21, 5.17, 20.85], [-5.16, 1.66, 20.85], [-6.19, 3.41, 20.71], [-1.47, 0.68, 31.21], [-0.52, 4.34, 30.94], [-2.42, 2.42, 30.94], [-0.29, 1.61, 29.63], [-2.65, 5.15, 29.63], [-8.51, 3.38, 29.65], [-8.51, 0.68, 28.13], [-2.61, 2.47, 28.14], [-0.33, 4.31, 28.14], [-2.68, 5.17, 26.63], [-0.26, 1.61, 26.63], [-1.47, 3.39, 26.62], [-1.47, 0.68, 25.17], [-0.28, 4.31, 25.15], [-2.66, 2.45, 25.14], [-0.34, 1.6, 23.67], [-2.61, 5.18, 23.66], [-8.54, 3.39, 23.66], [-8.51, 0.66, 22.21], [-2.64, 2.49, 22.08], [-0.28, 4.25, 22.08], [-2.48, 5.17, 20.77], [-0.37, 1.53, 20.78], [-1.51, 3.31, 20.45]], "relaxed_positions_A": [[-6.25, 1.8, 7.19], [-4.69, 0.9, 9.29], [-6.26, 5.41, 10.51], [-6.25, 1.8, 11.74], [-4.69, 0.9, 13.9], [-6.27, 1.79, 16.07], [-6.27, 5.4, 17.29], [-4.65, 0.84, 18.43], [-7.81, 4.51, 7.19], [-6.25, 3.61, 9.29], [-7.82, 2.71, 10.51], [-7.82, 4.51, 11.74], [-6.25, 3.61, 13.9], [-7.84, 4.52, 16.1], [-7.82, 2.77, 17.38], [-6.23, 3.59, 18.55], [-3.12, 1.8, 7.19], [-1.57, 0.9, 9.29], [-3.13, 5.41, 10.51], [-3.13, 1.8, 11.74], [-1.56, 0.9, 13.9], [-3.13, 1.81, 16.03], [-3.12, 5.35, 17.22], [-1.61, 0.92, 18.4], [-4.69, 4.51, 7.19], [-3.13, 3.61, 9.29], [-4.69, 2.71, 10.51], [-4.69, 4.51, 11.74], [-3.13, 3.61, 13.9], [-4.7, 4.48, 16.05], [-4.69, 2.67, 17.26], [-3.1, 3.59, 18.54], [-9.38, 1.8, 7.19], [-7.82, 0.9, 9.29], [-0.0, 5.41, 10.51], [-0.0, 1.8, 11.74], [-7.82, 0.9, 13.9], [-9.35, 1.86, 16.11], [-0.02, 5.42, 17.32], [-7.86, 0.93, 18.54], [-1.56, 4.51, 7.19], [-0.0, 3.61, 9.29], [-1.57, 2.71, 10.51], [-1.57, 4.51, 11.74], [0.0, 3.61, 13.9], [-1.53, 4.51, 16.05], [-1.55, 2.76, 17.29], [-0.1, 3.66, 18.77], [-6.15, 0.68, 31.29], [-5.2, 4.34, 31.01], [-7.1, 2.43, 31.01], [-4.97, 1.62, 29.71], [-7.33, 5.15, 29.7], [-3.81, 3.39, 29.72], [-3.81, 0.68, 28.2], [-7.29, 2.47, 28.21], [-5.01, 4.31, 28.21], [-7.36, 5.17, 26.71], [-4.94, 1.61, 26.71], [-6.15, 3.39, 26.69], [-6.14, 0.68, 25.25], [-4.95, 4.31, 25.21], [-7.34, 2.47, 25.22], [-4.97, 1.62, 23.74], [-7.3, 5.15, 23.74], [-3.77, 3.39, 23.7], [-3.8, 0.7, 22.18], [-7.34, 2.48, 22.24], [-4.98, 4.33, 22.26], [-7.19, 5.21, 20.88], [-5.16, 1.66, 20.86], [-6.17, 3.43, 20.71], [-1.46, 0.68, 31.29], [-0.51, 4.34, 31.01], [-2.41, 2.43, 31.01], [-0.28, 1.62, 29.71], [-2.64, 5.15, 29.7], [-8.5, 3.39, 29.72], [-8.5, 0.68, 28.2], [-2.6, 2.47, 28.21], [-0.32, 4.31, 28.21], [-2.67, 5.17, 26.71], [-0.26, 1.61, 26.71], [-1.46, 3.39, 26.69], [-1.46, 0.68, 25.24], [-0.29, 4.3, 25.21], [-2.65, 2.47, 25.21], [-0.33, 1.62, 23.72], [-2.61, 5.18, 23.7], [-8.52, 3.39, 23.72], [-8.5, 0.67, 22.26], [-2.6, 2.47, 22.18], [-0.26, 4.25, 22.13], [-2.49, 5.17, 20.79], [-0.38, 1.49, 20.81], [-1.5, 3.3, 20.5]], "largest_force_eV_per_A": 0.046}, "run_times": ["structure search with the learned potential PET-MAD and D3 (96 atoms): 186 s on 16 vCPUs (AMD EPYC).", "r²SCAN+rVV10 relaxation of a slab in our DFT code, 5 runs (48 to 96 atoms): 26 to 215 s each on 16 vCPUs (AMD EPYC, Intel Xeon).", "r²SCAN+rVV10 single point of a slab in our DFT code, 5 runs (48 to 96 atoms): 14 to 240 s each on 16 vCPUs (AMD EPYC, Intel Xeon)."]}